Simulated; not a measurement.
{"material": "AlN with Ca on 16.7% of the cation sites and Hf on 16.7% of the cation sites, as a (0001) film at -1% biaxial strain", "series": ["AlN with 8 X on cation sites and 8 Hf on cation sites, in a cell of 48 formula units, as a film at -1% strain: the element X changes", "AlN with 8 Ca on cation sites and 8 X on cation sites, in a cell of 48 formula units, as a film at -1% strain: the element X changes", "AlN with n Ca on cation sites and n Hf on cation sites, in a cell of 48 formula units, as a film at -1% strain: the number n changes", "AlN with 8 Ca on cation sites and 8 Hf on cation sites, in a cell of 48 formula units, as a film: the strain changes"], "method": "Plane-wave PAW DFT in our DFT code, with static nuclei, in a neutral periodic cell of 48 formula units, Al32Ca8Hf8N48. Structures were searched with the learned potential PET-MAD, which also proposed the steps, and relaxed on r²SCAN+rVV10's forces at the k-point (¼, ¼, ¼). Values in r²SCAN, PBEsol and LDA are each relaxed again in that functional, on its own lattice, and HSE06's are single points on the r²SCAN+rVV10 structures. Energies, gaps and charges are taken on four k-points that include Γ, after a search for lower electronic states, which also tries spin in the main method, and in the others if the gap is narrow. A gap is between the last filled and the first empty level there, a defect's included. The smooth cutoff is centred at 570 eV, or 510 eV in HSE06. The film is a bulk cell with no surfaces, whose plane is held at this strain from the same composition's stress-free wurtzite phase (positive is tensile). Its height is free. The cations are in one fixed quasi-random arrangement. Coordinations are Hoppe's effective ones, with their weighted bond lengths. The dopants' and vacancies' sites aren't searched again in the reversed state, so it can differ in energy. Uniform reversal is a climbing elastic band on which the columns of atoms along c are held in step. The atoms are otherwise free. A barrier is its top over the starting state. That top wasn't tested for a second unstable direction, so a lower way may lie beside it. The polarisation is half the charge that a reversal moves along c, by Berry phases. Those phases, and the images' and the reversed state's energies, are at (¼, ¼, ¼). The steepest slope is the field along c at which the band's own path would run downhill throughout. Nothing is relaxed in a field, so it only estimates the intrinsic coercive field. Real films switch by nuclei and moving walls, at lower fields. The free path holds no atoms, and its barrier depends on the cell's size. It was searched with PET-MAD, on which its way between the saddles rests. The other methods have only the saddle that is highest in the main one.", "known_errors": ["The checks against measurements give mean differences, for r²SCAN+rVV10 unless another method is named. Our marks were set beforehand. A value's is in brackets, and changes between compositions or stresses have to be within 50% of their size, with 80% going the right way.", "The polarisation, against the remanent one of AlScN, AlBN, AlYN, AlGdN, GaScN and ZnMgO films: 7% off on 15 values (mark 10%); the changes are 37% off; 6 of 6 go the right way. This met our marks.", "The steepest slope of a uniform reversal's energy against its polarisation, in stress-free cells, against alloy films' coercive fields: 4.0 times as large on 9 values (mark 50%). This missed our marks. In clamped AlScN it's 6 times. Films switch by nuclei and moving walls.", "That slope's relative changes, against those of coercive fields: the changes are 39% off; 12 of 14 go the right way. This met our marks.", "Barriers have no measured values. Other dopants weren't checked, nor the effects of vacancies.", "VASP's r²SCAN+rVV10 differs by 1% on 6 barriers (of 228 meV per formula unit on average).", "In undoped crystals, on 24 barriers (of 409 meV per formula unit on average), the differences from the RPA are 3% for r²SCAN+rVV10, 4% for r²SCAN, 8% for PBEsol, 4% for LDA and 2% for HSE06.", "The free path is searched twice, the second time harder, and the lower sound one is kept. ", "Our DFT code warns that the Berry phases' mesh is coarse, but 2×2×4 k-points changed 7 polarisations by 0.2% at most.", "Another quasi-random arrangement of the dopants changed 12 uniform barriers by 4% on average, and 19 meV per formula unit at most."], "starting_state": {"r²SCAN+rVV10": {"a_A": 3.265, "c_A": 5.193, "c_over_a": 1.59, "mean_u": 0.3853, "least_and_most_buckling_of_a_column_A": [0.24, 0.77], "volume_per_cation_site_A3": 23.97, "by_element": {"Al": {"coordination": 3.9, "bond_A": 1.904, "bader_charge_e": 2.49}, "Ca": {"coordination": 4.0, "bond_A": 2.269, "bader_charge_e": 1.43}, "Hf": {"coordination": 4.0, "bond_A": 2.04, "bader_charge_e": 2.29}, "N": {"coordination": 3.5, "bond_A": 1.938, "bader_charge_e": -2.28}}, "mean_stress_in_the_plane_GPa": -2.9}, "gap_eV": {"r²SCAN+rVV10": 2.17, "HSE06": 2.95}}, "uniform_reversal": {"by the layered hexagonal structure": {"motion": "Each buckled layer flattens, and buckles the other way.", "barrier_meV_per_formula_unit": {"r²SCAN+rVV10": 377.4, "r²SCAN": 383.8, "PBEsol": 331.4, "LDA": 331.0, "HSE06": 380.2}, "polarisation_uC_per_cm2": {"r²SCAN+rVV10": 118.0, "r²SCAN": 117.9, "PBEsol": 117.2, "LDA": 118.6}, "steepest_slope_as_a_field_there_and_back_MV_per_cm": {"r²SCAN+rVV10": [31.6, 31.8], "r²SCAN": [32.0, 32.1], "PBEsol": [30.0, 29.9], "LDA": [30.3, 30.2]}, "reversed_state's_energy_meV_per_formula_unit": {"r²SCAN+rVV10": -15.6, "r²SCAN": -14.0, "PBEsol": -14.0, "LDA": -15.7}, "r²SCAN+rVV10": {"anions'_mean_travel_against_the_cations_A": 1.18, "effective_charge_of_an_anion_over_that_travel_e": -2.99, "images": {"charge_switched_uC_per_cm2": [0.0, 4.1, 12.7, 29.1, 53.7, 83.5, 116.1, 150.2, 181.4, 206.8, 223.2, 232.1, 236.0], "energy_meV_per_formula_unit": [0.0, 10.3, 47.8, 122.8, 233.4, 335.9, 377.0, 332.9, 225.2, 112.0, 35.1, -5.1, -15.6], "largest_force_left_eV_per_A": 0.07}}, "top": {"r²SCAN+rVV10": {"a_A": 3.265, "c_A": 4.723, "c_over_a": 1.447, "mean_u": 0.498, "least_and_most_buckling_of_a_column_A": [-0.02, 0.05], "volume_per_cation_site_A3": 21.8, "by_element": {"Al": {"coordination": 3.3, "bond_A": 1.833, "bader_charge_e": 2.5}, "Ca": {"coordination": 4.3, "bond_A": 2.197, "bader_charge_e": 1.37}, "Hf": {"coordination": 4.1, "bond_A": 2.031, "bader_charge_e": 2.31}, "N": {"coordination": 3.1, "bond_A": 1.878, "bader_charge_e": -2.28}}, "mean_stress_in_the_plane_GPa": -28.0}, "gap_eV": {"r²SCAN+rVV10": 1.34, "HSE06": 2.02}}}}, "lowest_free_path_found": {"search": "PET-MAD relaxed 10 paths, towards 1 reversed state. The one that was kept, by its r²SCAN+rVV10 top, began as the route by the layered hexagonal structure, taken by single columns. It has 17 high summits in PET-MAD, of which r²SCAN+rVV10 refined 2.", "barrier_meV_per_formula_unit": {"r²SCAN+rVV10": 42.3, "r²SCAN": 40.0, "PBEsol": 42.6, "LDA": 44.1, "HSE06": 37.6}, "r²SCAN+rVV10": {"barrier_eV_per_cell": 2.03, "barrier_over_the_lowest_uniform_one": 0.11, "columns_at_the_top": {"under a fifth of the way": 7, "on their way": 2, "over four fifths of the way": 15}}, "top": {"r²SCAN+rVV10": {"a_A": 3.265, "c_A": 5.229, "c_over_a": 1.601, "mean_u": 0.5386, "least_and_most_buckling_of_a_column_A": [-0.75, 0.82], "volume_per_cation_site_A3": 24.14, "by_element": {"Al": {"coordination": 3.9, "bond_A": 1.895, "bader_charge_e": 2.49}, "Ca": {"coordination": 4.1, "bond_A": 2.3, "bader_charge_e": 1.44}, "Hf": {"coordination": 4.0, "bond_A": 2.051, "bader_charge_e": 2.32}, "N": {"coordination": 3.4, "bond_A": 1.931, "bader_charge_e": -2.29}}, "mean_stress_in_the_plane_GPa": -4.0}, "gap_eV": {"r²SCAN+rVV10": 2.18, "HSE06": 2.96}}}, "changes": {"from": "AlN with Ca on 16.7% of the cation sites and Hf on 16.7% of the cation sites, as a (0001) film at 0% biaxial strain", "the barrier to uniform reversal by the layered hexagonal structure, in meV per formula unit": {"r²SCAN+rVV10": 65.1, "r²SCAN": 63.4, "PBEsol": 58.4, "LDA": 59.7, "HSE06": 64.1, "methods_agree_on_the_sign": "yes"}, "the barrier on the lowest free path found, in meV per formula unit": {"r²SCAN+rVV10": 2.8, "r²SCAN": 3.3, "PBEsol": 3.5, "LDA": 2.7, "HSE06": 2.9, "methods_agree_on_the_sign": "yes"}, "the polarisation that reverses by the layered hexagonal structure, in μC/cm²": {"r²SCAN+rVV10": 5.8, "r²SCAN": 5.5, "PBEsol": 5.9, "LDA": 6.3, "methods_agree_on_the_sign": "yes"}}, "r²SCAN+rVV10_structure_at_the_top_by_the_layered_hexagonal_structure": {"cell_A": [[9.795, 0.0, 0.0], [0.0, 11.31, 0.0], [0.0, 0.0, 9.446]], "fractional_positions": {"Al": "0.0141 0.0270 0.9774; 0.1634 0.2552 0.9748; 0.9988 0.1617 0.2496; 0.9959 0.0046 0.4631; 0.1594 0.2534 0.4679; 0.9953 0.1723 0.6923; 0.1511 0.4210 0.7067; 0.9858 0.6828 0.2119; 0.1694 0.9311 0.2262; 0.9862 0.5041 0.4669; 0.9797 0.6691 0.7239; 0.1632 0.9227 0.7194; 0.3315 0.1616 0.2337; 0.4993 0.4011 0.2371; 0.5019 0.2453 0.4904; 0.3314 0.5009 0.9643; 0.5065 0.7238 0.9446; 0.5160 0.9176 0.2389; 0.5194 0.7424 0.4959; 0.5253 0.9026 0.7121; 0.8399 0.2457 0.9640; 0.6622 0.1617 0.2404; 0.6823 0.9966 0.4800; 0.8264 0.2439 0.4780; 0.6714 0.1603 0.7163; 0.8417 0.4078 0.7110; 0.6632 0.4830 0.9515; 0.8394 0.9291 0.2101; 0.6745 0.4951 0.4925; 0.8222 0.7584 0.4849; 0.6857 0.6580 0.7241; 0.8519 0.9278 0.7248", "Ca": "0.1633 0.4142 0.2216; 0.3636 0.9876 0.9736; 0.3518 0.9980 0.4776; 0.3104 0.1499 0.7202; 0.4981 0.4168 0.7185; 0.3268 0.6902 0.7204; 0.6729 0.0080 0.9673; 0.7984 0.7736 0.9595", "Hf": "0.9943 0.5009 0.9661; 0.1537 0.7657 0.9643; 0.1490 0.7556 0.4737; 0.4948 0.2507 0.9663; 0.3374 0.6740 0.2177; 0.3314 0.4969 0.4784; 0.8284 0.4041 0.2275; 0.6710 0.6592 0.2203", "N": "0.9996 0.0040 0.2319; 0.1623 0.2283 0.2408; 0.9926 0.1680 0.4711; 0.1429 0.4219 0.4662; 0.0162 0.0148 0.7073; 0.1377 0.2673 0.7003; 0.0034 0.1843 0.9701; 0.1749 0.4175 0.9656; 0.9773 0.5240 0.2040; 0.1506 0.7595 0.2182; 0.9748 0.6621 0.4681; 0.1509 0.9230 0.4464; 0.9911 0.5055 0.7284; 0.1239 0.7663 0.7170; 0.9867 0.6727 0.9664; 0.1572 0.9326 0.9979; 0.3488 0.9948 0.2281; 0.4978 0.2425 0.2183; 0.3317 0.1932 0.4661; 0.5160 0.4084 0.4736; 0.3430 0.9458 0.7215; 0.5110 0.2295 0.7359; 0.3147 0.1744 0.9853; 0.4918 0.4264 0.9739; 0.3572 0.5022 0.2384; 0.5088 0.7581 0.2320; 0.3407 0.6802 0.4615; 0.5397 0.8976 0.4784; 0.3054 0.5032 0.6967; 0.5337 0.7383 0.7092; 0.3321 0.6625 0.9806; 0.5346 0.8711 0.9708; 0.6752 0.0009 0.2363; 0.8321 0.2304 0.2386; 0.6624 0.1627 0.4657; 0.8347 0.4105 0.4654; 0.6796 0.0008 0.7093; 0.8289 0.2478 0.7029; 0.6785 0.1904 0.9884; 0.8233 0.4050 0.9733; 0.6548 0.4806 0.2288; 0.8331 0.7691 0.2257; 0.6741 0.6543 0.4572; 0.8447 0.9182 0.4892; 0.6957 0.5013 0.7135; 0.8278 0.7570 0.7077; 0.6515 0.6342 0.9834; 0.8708 0.9436 0.9442"}}, "run_times": ["one route's r²SCAN+rVV10 relaxations and elastic bands in our DFT code, with starts and steps from PET-MAD (96 atoms): 1,010 s on 8 vCPUs (AMD EPYC 9755).", "a search for paths with PET-MAD, and its r²SCAN+rVV10 saddles in our DFT code, 2 runs (96 atoms): 2,956 to 7,826 s each on 16 vCPUs (AMD EPYC 9755).", "r²SCAN+rVV10 single points in our DFT code, with a search for lower electronic states and Bader charges (96 atoms): 558 s on 8 vCPUs (AMD EPYC 9755).", "the phases, bands and saddle relaxed again in r²SCAN, in our DFT code, with steps from PET-MAD (96 atoms): 749 s on 8 vCPUs (AMD EPYC 9755).", "r²SCAN single points in our DFT code, with a search for lower electronic states (96 atoms): 250 s on 8 vCPUs (AMD EPYC 9755).", "the phases, bands and saddle relaxed again in PBEsol, in our DFT code, with steps from PET-MAD (96 atoms): 1,098 s on 8 vCPUs (AMD EPYC 9755).", "PBEsol single points in our DFT code, with a search for lower electronic states (96 atoms): 68 s on 8 vCPUs (AMD EPYC 9755).", "the phases, bands and saddle relaxed again in LDA, in our DFT code, with steps from PET-MAD (96 atoms): 1,218 s on 8 vCPUs (AMD EPYC 9755).", "LDA single points in our DFT code, with a search for lower electronic states (96 atoms): 76 s on 8 vCPUs (AMD EPYC 9755).", "HSE06 single points in our DFT code, with a search for lower electronic states (96 atoms): 45 s on one H100.", "r²SCAN+rVV10 single points in our DFT code, with a search for lower electronic states and Berry phases (96 atoms): 692 s on 8 vCPUs (AMD EPYC 9755).", "r²SCAN single points in our DFT code, with a search for lower electronic states and Berry phases (96 atoms): 547 s on 8 vCPUs (AMD EPYC 9755).", "PBEsol single points in our DFT code, with a search for lower electronic states and Berry phases (96 atoms): 135 s on 8 vCPUs (AMD EPYC 9755).", "LDA single points in our DFT code, with a search for lower electronic states and Berry phases (96 atoms): 135 s on 8 vCPUs (AMD EPYC 9755)."]}